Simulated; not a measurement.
{"formula": "C4H10BaN8O6", "space_group": "P-1", "property": "effective masses", "method": {"name": "r²SCAN+rVV10 without spin–orbit coupling or phonons, as the bare bands' conductivity masses, averaged over each edge's carriers at 300 K", "program": "The DFT code and BoltzTraP2 26.3.1"}, "notes": ["A carrier's mass is the harmonic mean over directions.", "The distance to the next band is the least at one k-point, among the states within 0.1 eV of the edge.", "A density-of-states mass gives the effective density of states at 300 K, and can lie under the conductivity mass where a band isn't parabolic.", "Values are capped at 50 mₑ. A heavier mass is only rough, and the interpolation's noise can make it far too light.", "Coordinates of k are in the reciprocal axes of the conventional cell.", "The remaining notes are on the crystal's structure and ground state.", "The gap in r²SCAN+rVV10 is typically 20 to 30% too narrow, by our tests."], "caution": "Some of these results are doubtful; see the notes after them.", "structure": {"cell": {"a": 7.588, "b": 7.676, "c": 12.245, "alpha": 62.3, "beta": 76.57, "gamma": 64.36}, "sites": [["Ba", "2i", 0.1937, 0.2068, 0.4752], ["C", "2i", 0.0321, 0.7005, 0.0495], ["C", "2i", 0.0771, 0.2302, 0.7824], ["C", "2i", 0.4105, 0.3711, 0.9101], ["C", "2i", 0.4599, 0.7032, 0.2532], ["O", "2i", 0.0001, 0.8954, 0.6536], ["O", "2i", 0.1878, 0.5448, 0.5143], ["O", "2i", 0.1831, 0.1363, 0.7167], ["O", "2i", 0.3426, 0.7923, 0.3196], ["O", "2i", 0.4459, 0.1826, 0.276], ["O", "2i", 0.4403, 0.8061, 0.5104], ["N", "2i", 0.0839, 0.5913, 0.2443], ["N", "2i", 0.1485, 0.5531, 0.1387], ["N", "2i", 0.1132, 0.1574, 0.908], ["N", "2i", 0.2776, 0.9464, 0.0725], ["N", "2i", 0.27, 0.9818, 0.9626], ["N", "2i", 0.2969, 0.5133, 0.8184], ["N", "2i", 0.3755, 0.4693, 0.7154], ["N", "2i", 0.435, 0.7709, 0.1287], ["H", "2i", 0.0451, 0.7127, 0.9568], ["H", "2i", 0.1085, 1.0199, 0.3087], ["H", "2i", 0.0849, 0.7796, 0.7209], ["H", "2i", 0.2513, 0.6289, 0.4425], ["H", "2i", 0.2494, 0.5113, 0.5879], ["H", "2i", 0.3739, 0.3016, 0.2041], ["H", "2i", 0.3885, 0.3616, 1.0026], ["H", "2i", 0.4131, 0.6898, 0.5837], ["H", "2i", 0.4246, 0.7922, 0.4377], ["H", "2i", 0.4315, 0.9045, 0.7511]], "relaxed_in": "r²SCAN+rVV10", "starting_structure": "a measured one from the Crystallography Open Database"}, "values": {"electron_mass_mₑ": 47, "electron_masses_by_direction_mₑ": {"at 8° from [1−10]": 24, "at 8° from [110]": "over 50", "normal to the ab plane": "over 50"}, "electron_mass_within_layers_mₑ": 32, "electron_density_of_states_mass_mₑ": 14, "effective_density_of_conduction_states_at_300_K_per_cm3": 1.3e+21, "conduction_bottom_at": "zone-boundary point k = (0.5, 0.5, 0.5)", "distance_to_the_next_conduction_band_eV": 0.02, "hole_mass_mₑ": 43, "hole_masses_by_direction_mₑ": {"at 13° from b": 26, "at 13° from the normal to the bc plane": 44, "at 2° from the normal to the ab plane": "over 50"}, "hole_mass_within_layers_mₑ": 33, "hole_density_of_states_mass_mₑ": 19, "effective_density_of_valence_states_at_300_K_per_cm3": 2.1e+21, "valence_top_at": "zone-boundary point k = (0.5, 0.5, 0.5)", "distance_to_the_next_valence_band_eV": 0.0}, "ground_state": {"method": "r²SCAN+rVV10", "program": "dft", "energy_above_hull_meV_per_atom": 249, "magnetic_order": "none"}, "notes_on_the_results": {"notes": ["Electrons, whose edge lies at the zone-boundary point k = (0.5, 0.5, 0.5): 23.7 mₑ at 8° from [1−10], 52 at 8° from [110] and 550 normal to the ab plane, with a harmonic mean of 47.4. Within the layers the mass runs from 23.7 mₑ at 8° from [1−10] to 52 at 8° from [110], with a harmonic mean of 32.5, or 32.2 with the heavier counted as 50. Their density-of-states mass, with all bands and valleys, is 14.2 mₑ. At the edge's own wavevector, the next band lies 0.09 eV higher. Among the states within 0.1 eV of the edge, that vertical distance falls to about 0.02 eV.", "Holes, whose edge lies at the zone-boundary point k = (0.5, 0.5, 0.5): 26.3 mₑ at 13° from b, 44.3 at 13° from the normal to the bc plane and 110 at 2° from the normal to the ab plane, with a harmonic mean of 42.9. Within the layers the mass runs from 26.3 mₑ at 12° from b to 44.3 at 13° from the normal to the bc plane, with a harmonic mean of 33.0. Their density-of-states mass, with all bands and valleys, is 19.1 mₑ. At the edge's own wavevector, the next band lies 0.16 eV lower. Among the states within 0.1 eV of the edge, that vertical distance falls to zero.", "The remaining notes are on the crystal's structure and ground state.", "The crystal's relaxation moved far from the starting structure."], "on_the_method": {"known_error": "We have no test on bands as narrow as its electrons' and holes', whose masses depend strongly on the functional, and whose real carriers often hop as small polarons."}}, "run_times": {"this_property": ["r²SCAN+rVV10 single point with band energies, 4 runs (58 atoms, 18 k-points): from 23 s (bands at 51 k-points) to 55 s (bands at 320 k-points) on 16 vCPUs (AMD EPYC), summing to 2.8 min.", "BoltzTraP2, band interpolation and Boltzmann transport (58 atoms, 5 bands, 216 irreducible k-points): 3 s on 4 vCPUs (AMD EPYC).", "Together these used 45 vCPU-minutes."]}}